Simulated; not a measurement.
{"formula": "SnS", "space_group": "Pnma", "property": "sound speeds, the Debye temperature, and rough estimates of the thermal conductivity", "method": {"name": "Christoffel's equation for sound, starting from the crystal as relaxed in vdW-DF2", "program": "VASP 6.6.1", "run_in": "vdW-DF2", "by_quantity": ["Debye temperature, longitudinal speed of sound, transverse speed of sound: vdW-DF2, from the elastic constants"], "in_general": "The elastic constants, from strained cells in the ground state's own method, give the speeds and the Debye temperature. Cahill's model gives the conductivity of a glass, and Slack's formula a rough one for the crystal, with no scattering calculated and the anharmonicity guessed from Poisson's ratio. In our test on 51 measured crystals, with r²SCAN's elastic constants, Slack's was typically off by a factor of 2.6, either way. The ground state's own program gives the stresses. Our own scripts fit the elastic constants to them, and apply the published formulas."}, "structure": {"cell": {"a": 12.113, "b": 4.129, "c": 4.741}, "sites": [["Sn", "4c", 0.127, 0.25, 0.1629], ["S", "4c", 0.3465, 0.25, 0.0366]], "relaxed_in": "vdW-DF2", "starting_structure": "a measured one from the Crystallography Open Database"}, "values": {"longitudinal_sound_speed_of_a_polycrystal_in_km/s": 2.84, "shear_sound_speed_of_a_polycrystal_in_km/s": 1.62, "Debye_mean_of_the_sound_speeds_in_km/s": 1.74, "highest_sound_speed_in_any_direction_in_km/s": 3.7, "lowest_sound_speed_in_any_direction_in_km/s": 1.19, "acoustic_impedance_of_a_polycrystal_in_MRayl": 12.0, "Debye_temperature_from_the_elastic_constants_in_K": 168, "least_lattice_thermal_conductivity_at_300_K_by_Cahill's_model_in_W/(m_K)": 0.35, "lattice_thermal_conductivity_at_300_K_by_Slack's_formula_in_W/(m_K)": 1.2}, "notes_on_the_results": {"notes": ["Sound, from the elastic constants by VASP's vdW-DF2: in a polycrystal 2.84 km/s lengthwise and 1.62 in shear, from a bulk modulus of 19.3 GPa, a shear modulus of 11.0 GPa and a density of 4.22 g/cm³. Its acoustic impedance is 12.0 MRayl.", "The three waves' speeds in km/s are 2.57, 1.59 and 1.37 along a; 3.66, 2.20 and 1.37 along b; 2.40, 2.20 and 1.59 along c. Over all directions they range from 1.19 to 3.70.", "Debye temperature: 168 K, from a mean speed of 1.74 km/s, which is over the single crystal's directions and weights the slowest waves most.", "Cahill's model gives 0.35 W/(m K) at 300 K for the conductivity that its lattice would have as a glass, which is roughly the least that it could have.", "Slack's formula gives 1.2 W/(m K) at 300 K, for 8 atoms in the primitive cell and a Grüneisen parameter of 1.55, which is only guessed from Poisson's ratio, 0.26. No scattering of phonons was calculated."]}, "run_times": {"this_calculation": ["The learned potential PET-OMat, finite-difference Hessian to precondition DFT's relaxation, 7 runs (8 atoms): 10 to 18 s each on 4 vCPUs (Intel Xeon), summing to 89 s.", "VASP, vdW-DF2 relaxation in a fixed cell for the elastic constants, 7 runs (8 atoms, 72 k-points): from 99 s (2 steps) to 4.3 min (4 steps) on 16 vCPUs, summing to 23 min.", "Together these used 6.2 vCPU-hours."]}}